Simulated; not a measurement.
{"formula": "Cd4BeSe5", "space_group": "I-4", "property": "second-order optical susceptibility", "method": {"name": "r²SCAN perturbation theory to third order, for the electrons at low frequency with the ions held, on the structure from r²SCAN+rVV10", "program": "The DFT code, with our own scripts for the figures over directions", "known_error": "In our tests on CdTe, ZnGeP₂, GaAs and ZnO, whose gaps in r²SCAN are under 1.5 eV, the largest entries were 1.2, 1.2, 1.35 and 3.2 times those measured with infrared light (ZnO's by Zu et al., arXiv:2304.14532), and a smaller entry was far rougher."}, "notes": ["The response has local fields but no excitons, and keeps r²SCAN's own gap, which is about 1.5 eV on its k-mesh, though a mesh can miss the band edges.", "d is half of χ⁽²⁾, in Voigt's notation with x, y and z along a, b and c. Symmetry, and Kleinman's at low frequency, gives the entries that aren't listed, and all change sign in the inverted crystal.", "A powder's d is Kurtz and Perry's root mean square over orientations, which ignores phase matching. The largest d is a size, without its sign.", "Miller's ratio is the powder's d over the cube of the mean linear susceptibility.", "The remaining notes are on the crystal's structure and ground state.", "The gap in r²SCAN+rVV10 is typically 20 to 30% too narrow, by our tests."], "values": {"powder_d_pm_per_V": 19.8, "largest_d_with_pump_and_harmonic_polarised_alike_pm_per_V": 27.1, "light_polarised_for_that_d": "at θ = 55° from z and φ = 25° from x", "d_pm_per_V": {"d14": 18.2, "d31": 14.8}, "refractive_indices_for_light_polarised": {"across c": 2.52, "along c": 2.531}, "miller_ratio_pm_per_V": 0.128}, "structure": {"cell": {"a": 9.291, "c": 5.929}, "sites": [["Cd", "8g", 0.1036, 0.2903, 0.4995], ["Be", "2a", 0, 0, 0], ["Se", "2c", 0, 0.5, 0.25], ["Se", "8g", 0.085, 0.8198, 0.7844]], "relaxed_in": "r²SCAN+rVV10", "starting_structure": "a calculated one, made by putting other elements into a structure from the Materials Project or the Crystallography Open Database and relaxing it with the learned potential PET-OMat"}, "ground_state": {"method": "r²SCAN+rVV10", "program": "dft", "energy_above_hull_meV_per_atom": 15, "magnetic_order": "none"}, "run_times": {"this_property": ["r²SCAN DFPT Raman tensors and χ⁽²⁾ with their ground state (10 atoms, 4×4×4 k-mesh, 8×8×8 k-mesh for the density and further k-points of its own for the field's response): 11 min on 16 vCPUs (AMD EPYC)."]}}